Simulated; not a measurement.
{"step": "RhCl3* + B* → RhCl2* + BCl*", "covered_by": "B*, 24 in the cell, or 23.8 a nm²", "face": "Rh(111)", "about": "Part of a network of reactions for the thermal atomic layer deposition of Rh on itself. The slab was cut from the crystal at rev-vdW-DF2's lattice (a = 3.811 Å), and is 6.6 Å thick, with its lowest 50% of atoms held. In rev-vdW-DF2's tests of this slab with Cl, CO and an adatom, a finer k-mesh than the energies' moved an energy of adsorption by up to 0.01 eV (0.6%), a wider cell (where the site was the same) by 0.04 eV (2.1%), and more held layers by 0.06 eV (3.0%), where the percentages are of those energies' mean size. The clean slab has no moment in rev-vdW-DF2, but r²SCAN+rVV10 has a magnetic state that is 3 meV an atom lower, which isn't used.", "method": "Plane-wave PAW DFT in our DFT code. rev-vdW-DF2 made the structures and vibrations, from starts that learned potentials proposed, and r²SCAN+rVV10, optB88-vdW and RPBE are single points on those structures. optB88-vdW is close kin to rev-vdW-DF2, so their agreement shows little. RPBE has no dispersion, so it binds large fragments too weakly, to the slab and to each other. A star marks what is adsorbed. Energies are electronic, with no zero-point energy unless they say so. PET-MAD ran with D3 dispersion. The slab is Rh64, with its lowest 32 atoms held, in a cell of 1.01 nm² by 25 Å, with a dipole correction. Its k-mesh is 2×2 shifted for structures and 3×3 shifted for energies, which are extrapolated from a Gaussian smearing of 0.2 eV. Each energy had a search for lower electronic states. rev-vdW-DF2's also tested for a magnet, and the other methods have spin only where it found one. In a bond or a structure the slab's atoms are marked (s) and the layer's (l), and z is from the slab's highest atom under the layer alone. Atoms count as bonded within 1.22 times the sum of their covalent radii plus 0.1 Å, and hollows of different stacking aren't told apart. Wavenumbers are with the slab held still, so by the reduced mass the stretch of a bond to one of its atoms is too low, by up to about half where that atom is much the lighter. The layer is held still too, so the stretch of a heavy atom's bond to one of its light atoms can be several times too low. The layer serves as the surface. Its atoms stay near their places in the lowest arrangement found in which all touch the slab, and none of the slab's moves by over about 1.8 Å. Each energy is taken against that layer alone. Whatever the equation names is added to the whole layer. Whether such a layer would form, or last at a process's temperature, isn't tested here. Each reactant and product is at its lowest found, in a cell of its own with the whole layer.", "the_layer_alone_in_rev-vdW-DF2": {"copies_by_their_bonds": {"B to 3 Rh": 8, "B to 6 Rh": 6, "B to 4 Rh": 4, "B to 2 Rh": 3, "B to 5 Rh": 2, "B to 1 Rh": 1}, "contacts_of_bonding_length_between_copies": {"B–B": 23}, "copies_under_a_slab_atom": 8, "it_rebuilds_the_face": "It moves atoms of the slab by up to about 1.7 Å."}, "search": "The learned potential PET-MAD began 18 scans and 40 guesses with the bonds half made, and refined the lowest. DFT tried 1 of its lowest paths, and a lower one may exist. Moves between sites are taken to be faster than the step.", "known_errors": ["Against 15 barriers of small molecules on Ru, Rh, Ir and NiAl, derived from measurements (three are those of functionals that match molecular beams, one of them RPBE), the mean absolute error was 0.41 eV (46% of the mean size) in rev-vdW-DF2, 0.50 (55%) in r²SCAN+rVV10, 0.35 (39%) in optB88-vdW and 0.16 (18%) in RPBE. On average rev-vdW-DF2 put the 7 from the gas 0.56 eV (77%) too low, the 5 splittings on the surface 0.29 eV (31%) too low and the 3 recombinations 0.28 eV (22%) too high. In rev-vdW-DF2, 29 differences between them of over 0.2 eV (0.87 on average) were 58% off, and 86% had the right sign. So rev-vdW-DF2 missed our pass mark (0.2 eV and 25%, with differences under 50% off and 85% right in sign). RPBE met it. Trends between faces are barely tested. No measured case had a halogen, a precursor or a large ligand, or was on Mo or a silicide.", "In all 26 whole reactions that were checked against tabulated enthalpies (of metal halides, carbonyls and RuO₄), all four methods put the way from the gaseous precursor to the film too far uphill, by a mean 1.6 to 1.9 eV a molecule (47% to 57% of the mean size). Their spread doesn't show this error, and how it's shared among the steps is unknown.", "That check is of clean faces. Among spectators only two values were checked, water's binding among O on Ru and CO's barrier to burning among O on Rh (with 0.44 of a layer, against the measured 0.5), and the mean absolute error was 0.18 eV (20% of the mean size) in rev-vdW-DF2, 0.33 (37%) in r²SCAN+rVV10, 0.18 (21%) in optB88-vdW and 0.27 (30%) in RPBE. These are too few for a pass.", "A lower arrangement may exist. A fragment that is no step's reactant has seldom had such a start.", "Of 161 random states and tops on covered faces, a search twice as long from another seed found one lower by over 0.1 eV for 29 (18%), by 1.12 eV at most, and only a higher one for 25. It found one for 1 of the 2 that had none.", "In 14 random cases with no spin in the narrower cells, VASP's r²SCAN+rVV10 gave the saddles' heights over their two ends within 0.008 eV of this program's on average (1.0% of their mean size), and 0.04 eV at worst."], "outcome": "The top is a saddle that was converged on DFT's forces, with a negative curvature along its mode. DFT relaxations from its two sides gave the structures before and after it. Those could stop at 0.05 eV/Å, so either may be a shelf and no true minimum.", "top_above_the_reactants_eV": {"covered": {"r²SCAN+rVV10": 1.4, "optB88-vdW": 1.41, "RPBE": 1.44}}, "rise_of_the_top_from_the_clean_face_eV": {"r²SCAN+rVV10": -0.05, "optB88-vdW": -0.31, "RPBE": -0.93, "signs": "agree"}, "rates": {"about": "By transition-state theory, at kT/h over the highest in free energy of the top and the two sides, with no tunnelling, diffusion or count of equivalent paths. Where two fragments meet, a constant is per site, and is to be multiplied by both coverages. The adsorbate's atoms vibrate harmonically on a rigid slab, with imaginary modes and those under 50 cm⁻¹ raised to that, which understates the entropy of what is loosely bound. They leave out the layer's own vibrations and the entropy of its arrangements. The products apart have no energy here, so no rise to them is counted.", "°C": [200, 300, 400], "forward": {"rev-vdW-DF2_zero_point_change_to_the_top_eV": 0.01, "rev-vdW-DF2_prefactor_over_the_top_at_300_°C_per_s": "1.8e+12", "log10_rate_constant_per_s": {"rev-vdW-DF2": [-2.1, 0.4, 2.2], "r²SCAN+rVV10": [-2.7, -0.1, 1.7], "optB88-vdW": [-2.9, -0.2, 1.6], "RPBE": [-3.1, -0.4, 1.4], "range": [1.0, 0.8, 0.8], "range_without_RPBE": [0.8, 0.6, 0.6]}}}, "in_rev-vdW-DF2": {"apart": {"RhCl3*": "Rh to 5 B; Cl to 1 B (×3)", "B*": "B to 1 B and 5 Rh"}, "along_the_path": {"before": {"eV_against_the_top_on_the_structures_mesh": -0.11, "parting_Rh1–Cl4_Å": 2.35, "forming_Cl4–B5_Å": 3.49, "bonded": "Rh to 5 B and 1 Rh; Cl to 1 B (×2); B to 3 B and 2 Rh"}, "top": {"eV_against_the_top_on_the_structures_mesh": 0.0, "parting_Rh1–Cl4_Å": 2.53, "forming_Cl4–B5_Å": 2.61, "bonded": "Rh to 5 B; Cl to 1 B (×2); B to 3 B and 2 Rh"}, "after": {"eV_against_the_top_on_the_structures_mesh": -1.14, "parting_Rh1–Cl4_Å": 4.21, "forming_Cl4–B5_Å": 1.79, "bonded": "Rh to 5 B and 1 Rh; Cl to 1 B (×2); B to 3 B and 2 Rh"}}, "at_the_top": {"bonds_to_the_slab_Å": {"Rh1–B(l)": [2.0, 2.13, 2.14, 2.26, 2.56], "Cl2–B(l)": [1.81], "Cl3–B(l)": [1.81], "B5–B(l)": [1.69, 1.72, 1.76], "B5–Rh(s)": [2.11, 2.16]}, "own_bonds_Å": {"Rh1–Cl3": 2.53, "Rh1–Cl4": 2.53}, "bader_charge_e": -1.57, "bader_charges_e": {"Rh1": 0.1, "Cl2": -0.61, "Cl3": -0.62, "Cl4": -0.44, "B5": -0.0}, "work_function_eV": {"the_layer_alone": 5.34, "with_it": 5.6}, "wavenumbers_cm-1": "94i 82 84 100 104 114 158 181 195 243 342 359 368 606 759", "structure_Å": "Rh1 0.00 0.00 1.88; Cl2 -2.04 1.07 3.53; Cl3 -0.36 -2.46 2.38; Cl4 2.25 0.03 3.02; B5 3.94 -0.06 1.03; B(l) 0.94 1.51 0.69; B(l) -2.07 0.89 1.73; B(l) -0.80 1.61 0.73; B(l) -0.89 -2.09 0.69; B(l) 0.95 -0.46 0.19; Rh(s) 2.81 -1.47 -0.15; Rh(s) 4.26 1.60 -0.23; B(l) 2.49 0.74 0.45; B(l) 4.87 -1.43 0.72; B(l) 5.62 0.18 0.73"}}, "notes": ["The equation's B* is a further atom on the whole layer, which is often bound more weakly than the layer's own, and its coverage isn't the layer's. Handing the same piece to the layer's own atoms is another step, the plain splitting."], "doubts": ["Some of these results are doubtful; see the notes after them."], "notes_on_the_results": {"doubts": ["RhCl3* moves distant atoms of the slab or the layer by up to 0.83 Å, so its energy may include a change of the face itself.", "In rev-vdW-DF2 1 of 3 starts of RhCl3* didn't stay as they were. The lowest of those became RhCl2* + Cl*, 0.53 eV above the given state, which may be short-lived.", "On PET-MAD 46 of 112 starts of RhCl3* broke up, so it may split as it lands. Its state is only the lowest that stayed whole.", "B* moves distant atoms of the slab or the layer by up to 1.1 Å, so its energy may include a change of the face itself.", "The top moves distant atoms of the slab or the layer by up to 0.68 Å, so its energy may include a change of the face itself."]}, "run_times": ["a search for a fragment's layers with the learned potential PET-MAD (88 atoms): 3,239 s on 16 vCPUs (AMD EPYC).", "anneals by molecular dynamics, and relaxations with a learned potential, and not DFT (88 atoms): 125 s on one shared H100.", "relaxations with a learned potential, and not DFT (88 atoms): 2 s on one shared H100.", "rev-vdW-DF2 relaxation of a slab in our DFT code, 5 runs (88 atoms): 79 to 205 s each on 16 vCPUs (AMD EPYC).", "rev-vdW-DF2 single point on a slab in our DFT code, with a search for lower electronic states, 6 runs (88 to 93 atoms): 64 to 1,102 s each on 16 vCPUs (AMD EPYC, Intel Xeon).", "a search for a fragment's poses with the learned potential PET-MAD (92 atoms): 1,261 s on 16 vCPUs (AMD EPYC).", "a search for a step's saddles with the learned potential PET-MAD, 2 runs (93 atoms): 1,833 to 2,560 s each on 16 vCPUs (AMD EPYC, Intel Xeon).", "rev-vdW-DF2 search for a saddle and its ends in our DFT code, with the learned potential PET-MAD choosing the steps, 2 runs (93 atoms): 654 to 757 s each on 16 vCPUs (AMD EPYC, Intel Xeon).", "r²SCAN+rVV10 single point on a slab in our DFT code, with a search for lower electronic states, 3 runs (88 to 93 atoms): 155 to 220 s each on 16 vCPUs (AMD EPYC, Intel Xeon).", "optB88-vdW single point on a slab in our DFT code, with a search for lower electronic states, 3 runs (88 to 93 atoms): 63 to 127 s each on 16 vCPUs (AMD EPYC, Intel Xeon).", "RPBE single point on a slab in our DFT code, with a search for lower electronic states, 3 runs (88 to 93 atoms): 40 to 68 s each on 16 vCPUs (AMD EPYC, Intel Xeon).", "rev-vdW-DF2 force constants of an adsorbate by finite differences in our DFT code (93 atoms): 462 s on 16 vCPUs (AMD EPYC)."]}